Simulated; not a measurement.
{"fragment": "cyclo[CCHCHCHCH]", "formula": "C5H4", "covered_by": "Al*, 12 in the cell, or 12.8 a nm²", "face": "NiAl(110)", "about": "Part of a network of reactions for the thermal atomic layer deposition of NiAl on itself. The slab was cut from the crystal at rev-vdW-DF2's lattice (a = 2.881 Å), and is 6.2 Å thick, with its lowest 50% of atoms held and Al and Ni outermost. In rev-vdW-DF2 it had the lowest surface energy of 8 endings of 5 low-index faces that aren't polar, each in its smallest cell, at chemical potentials midway between those of the film's equilibria with its two neighbouring solids. In rev-vdW-DF2's tests of this slab with Cl, CO and an adatom, a finer k-mesh than the energies' moved an energy of adsorption by up to 0.02 eV (1.2%), a wider cell (where the site was the same) by 0.01 eV (1.1%), and more held layers by 0.04 eV (2.9%), where the percentages are of those energies' mean size.", "method": "Plane-wave PAW DFT in our DFT code. rev-vdW-DF2 made the structures and vibrations, from starts that learned potentials proposed, and r²SCAN+rVV10, optB88-vdW and RPBE are single points on those structures. optB88-vdW is close kin to rev-vdW-DF2, so their agreement shows little. RPBE has no dispersion, so it binds large fragments too weakly, to the slab and to each other. A star marks what is adsorbed. Energies are electronic, with no zero-point energy unless they say so. PET-MAD ran with D3 dispersion. The slab is Al32Ni32, with its lowest 32 atoms held, in a cell of 0.94 nm² by 25 Å, with a dipole correction. Its k-mesh is 2×2 shifted for structures and 3×3 for energies, which are extrapolated from a Gaussian smearing of 0.2 eV. Each energy had a search for lower electronic states. rev-vdW-DF2's also tested for a magnet, and the other methods have spin only where it found one. In a bond or a structure the slab's atoms are marked (s) and the layer's (l), and z is from the slab's highest atom under the layer alone. Atoms count as bonded within 1.22 times the sum of their covalent radii plus 0.1 Å, and hollows of different stacking aren't told apart. Wavenumbers are with the slab held still, so by the reduced mass the stretch of a bond to one of its atoms is too low, by up to about half where that atom is much the lighter. The layer is held still too, so the stretch of a heavy atom's bond to one of its light atoms can be several times too low. The layer serves as the surface. Its atoms stay near their places in the lowest arrangement found in which all touch the slab, and none of the slab's moves by over about 1.8 Å. Each energy is taken against that layer alone. Whatever the equation names is added to the whole layer. Whether such a layer would form, or last at a process's temperature, isn't tested here.", "the_layer_alone_in_rev-vdW-DF2": {"copies_by_their_bonds": {"Al to 2 Al and 2 Ni": 8, "Al to 2 Al": 4}, "contacts_of_bonding_length_between_copies": {"Al–Al": 24}}, "known_errors": ["Against 9 binding energies of H, O and small molecules on Ru, Rh and Ir, derived from measurements, the mean absolute error was 0.33 eV (29% of the mean size) in rev-vdW-DF2, 0.49 (43%) in r²SCAN+rVV10, 0.33 (29%) in optB88-vdW and 0.29 (25%) in RPBE. In rev-vdW-DF2, all of them were too strong. RPBE's error is mostly that of NH₃ and two alkanes, which it binds too weakly or not at all. In rev-vdW-DF2, 7 differences between them of over 0.2 eV (0.61 on average) were 25% off, and 100% had the right sign. So rev-vdW-DF2 missed our pass mark (0.2 eV and 25%, with differences under 50% off and 85% right in sign). Trends between faces are barely tested. No measured case had a halogen, a precursor or a large ligand, or was on Mo or a compound.", "That check is of clean faces. Among spectators only two values were checked, water's binding among O on Ru and CO's barrier to burning among O on Rh (with 0.44 of a layer, against the measured 0.5), and the mean absolute error was 0.18 eV (20% of the mean size) in rev-vdW-DF2, 0.33 (37%) in r²SCAN+rVV10, 0.18 (21%) in optB88-vdW and 0.27 (30%) in RPBE. These are too few for a pass.", "A lower arrangement may exist. A fragment that is no step's reactant has seldom had such a start.", "Of 161 random states and tops on covered faces, a search twice as long from another seed found one lower by over 0.1 eV for 29 (18%), by 1.12 eV at most, and only a higher one for 25. It found one for 1 of the 2 that had none.", "In 14 random cases with no spin in the narrower cells, VASP's r²SCAN+rVV10 gave the saddles' heights over their two ends within 0.008 eV of this program's on average (1.0% of their mean size), and 0.04 eV at worst."], "search": "The learned potential PET-MAD relaxed 112 starts, and then 96 changes to the lowest. Another learned potential relaxed the lowest again, with more starts. DFT relaxed 5 of the proposed structures.", "reaction": "5 CH4(g) → cyclo[CCHCHCHCH]* + 8 H2(g)", "its_energy_eV": {"covered": {"rev-vdW-DF2": 5.78, "r²SCAN+rVV10": 6.53, "optB88-vdW": 5.71, "RPBE": 7.08, "range": "1.37 eV, 22% of their mean size (0.82 eV without RPBE)", "signs": "agree"}, "clean": {"rev-vdW-DF2": 6.0, "r²SCAN+rVV10": 6.66, "optB88-vdW": 6.01, "RPBE": 7.61}}, "rise_from_the_clean_face_eV": {"rev-vdW-DF2": -0.22, "r²SCAN+rVV10": -0.13, "optB88-vdW": -0.3, "RPBE": -0.53, "range": "0.40 eV, 136% of their mean size (0.17 eV without RPBE)", "signs": "agree"}, "in_rev-vdW-DF2": {"bonded": "C to 2 Al; C to 1 Al", "bonded_on_the_clean_face": "C to 1 Al; C to 1 Ni (×2)", "bonds_to_the_slab_Å": {"C1–Al(l)": [2.05, 2.09], "C2–Al(l)": [2.36]}, "own_bonds_Å": {"C1–C2": 1.48, "C2–H3": 1.09, "C2–C4": 1.42, "C4–H5": 1.09, "C4–C6": 1.41, "C6–H7": 1.09, "C1–C8": 1.44, "C6–C8": 1.4, "C8–H9": 1.09}, "bader_charge_e": "not given, as its basins were doubtful", "work_function_eV": {"the_layer_alone": 4.4, "with_it": 4.13}, "wavenumbers_cm-1": "72 78 162 183 198 291 570 609 737 743 817 820 843 888 984 1030 1051 1103 1144 1252 1317 1401 1425 3058 3096 3108 3128", "structure_Å": "C1 0.00 0.00 3.52; C2 -0.64 1.17 4.17; H3 -1.69 1.42 4.02; C4 0.08 1.47 5.35; H5 -0.19 2.25 6.07; C6 1.16 0.58 5.46; H7 1.92 0.58 6.25; C8 1.11 -0.31 4.38; H9 1.80 -1.13 4.21; Al(l) 0.96 0.81 1.85; Al(l) -0.81 -1.20 2.07; Al(l) -0.08 3.07 2.89"}, "run_times": ["a search for a fragment's layers with the learned potential PET-MAD (84 atoms): 852 s on 16 vCPUs (AMD EPYC).", "anneals by molecular dynamics, and relaxations with a learned potential, and not DFT (76 atoms): 113 s on one shared H100.", "relaxations with a learned potential, and not DFT, 2 runs (76 to 85 atoms): 1 to 29 s each on one shared H100.", "rev-vdW-DF2 relaxation of a slab in our DFT code, 10 runs (76 to 85 atoms): 21 to 297 s each on 16 vCPUs (AMD EPYC, Intel Xeon).", "rev-vdW-DF2 single point on a slab in our DFT code, with a search for lower electronic states, 4 runs (76 to 85 atoms): 26 to 837 s each on 16 vCPUs (AMD EPYC, Intel Xeon).", "a search for a fragment's poses with the learned potential PET-MAD (85 atoms): 709 s on 16 vCPUs (Intel Xeon).", "r²SCAN+rVV10 single point on a slab in our DFT code, with a search for lower electronic states, 2 runs (76 to 85 atoms): 98 to 106 s each on 16 vCPUs (AMD EPYC).", "optB88-vdW single point on a slab in our DFT code, with a search for lower electronic states, 2 runs (76 to 85 atoms): 43 to 45 s each on 16 vCPUs (AMD EPYC, Intel Xeon).", "RPBE single point on a slab in our DFT code, with a search for lower electronic states, 2 runs (76 to 85 atoms): 23 s each on 16 vCPUs (AMD EPYC).", "rev-vdW-DF2 force constants of an adsorbate by finite differences in our DFT code, 2 runs (85 atoms): 271 to 862 s each on 16 vCPUs (AMD EPYC, Intel Xeon)."]}